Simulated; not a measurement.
{"formula": "SnBSe3", "space_group": "P1", "property": "relaxed structure and formation energy", "method": {"name": "r²SCAN+rVV10", "program": "dft"}, "notes": ["A learned potential took the relaxation's first steps, and DFT finished it. No distortion of lower symmetry was looked for, except any that an order of spins or orbitals brings, so the crystal may be unstable against one.", "The values with spin–orbit coupling rest on a further run, with no atom moved. All the others leave it out.", "The hull is built from a list of measured and predicted phases of these elements, in the same method. Most of those were relaxed by a learned potential and then loosely by DFT, which in a few left the potential's cell as it was.", "A label such as Sn1 counts that element's sites, in the structure's order.", "Our list of phases has no other structure of this formula, so none was compared."], "caution": "Some of these results are doubtful; see the notes after them.", "structure": {"cell": {"a": 6.45, "b": 6.725, "c": 6.816, "alpha": 97.11, "beta": 115.79, "gamma": 105.38}, "sites": [["Sn", "1a", 0, 0, 0], ["Sn", "1a", 0.4693, 0.5742, 0.3275], ["B", "1a", 0.3356, 0.3229, 0.8059], ["B", "1a", 0.8563, 0.3913, 0.7719], ["Se", "1a", 0.0042, 0.6631, 0.6865], ["Se", "1a", 0.4182, 0.654, 0.8976], ["Se", "1a", 0.4679, 0.2164, 0.0933], ["Se", "1a", 0.4722, 0.2446, 0.5972], ["Se", "1a", 0.9563, 0.1648, 0.6336], ["Se", "1a", 0.9803, 0.4548, 0.1128]], "relaxed_in": "r²SCAN+rVV10", "before_relaxation": {"source": "a calculated one from the Alexandria database", "space_group": "P1", "cell": {"a": 6.515, "b": 6.953, "c": 7.034, "alpha": 96.34, "beta": 115.66, "gamma": 105.3}, "sites": [["Sn", "1a", 0, 0, 0], ["Sn", "1a", 0.4698, 0.5528, 0.3201], ["B", "1a", 0.3374, 0.3162, 0.8104], ["B", "1a", 0.8586, 0.382, 0.7788], ["Se", "1a", 0.0048, 0.6481, 0.6989], ["Se", "1a", 0.4155, 0.6361, 0.8996], ["Se", "1a", 0.4685, 0.2065, 0.089], ["Se", "1a", 0.4774, 0.2442, 0.6071], ["Se", "1a", 0.961, 0.1635, 0.6434], ["Se", "1a", 0.9779, 0.4275, 0.1082]]}}, "values": {"formation_energy_eV_per_atom": -0.24, "energy_above_hull_meV_per_atom": 121, "cohesive_energy_eV_per_atom": 3.81, "band_gap_eV": 0.91, "gap_is_direct": false, "least_direct_gap_eV": 1.28, "density_g_per_cm3": 4.93, "volume_Å3_per_atom": 24.67, "magnetic_order": "none", "formation_energy_with_spin_orbit_eV_per_atom": -0.235, "band_gap_with_spin_orbit_eV": 0.87, "least_direct_gap_with_spin_orbit_eV": 1.25, "dimensions_of_bonding": 3, "is_polar": true, "nearest_neighbours_Å": {"B–Se": 2.04, "Sn–Se": 2.66}, "neighbours": {"Sn1": "4 Se at 2.72 to 3.11 Å [SnSe₄, all to one side, with angles of 73 to 149°; 1 more Se at 3.56 Å]", "Sn2": "5 Se at 2.66 to 3.07 Å", "B1 and B2": "4 Se at 2.04 to 2.10 Å", "Se1": "1 B at 2.10 Å, 1 Se at 2.44 Å (B–Se–Se 91°) and 2 Sn at 2.93 and 3.07 Å", "Se2": "1 B at 2.09 Å, 1 Se at 2.44 Å (B–Se–Se 99°) and 1 Sn at 2.94 Å", "Se3": "1 B at 2.07 Å and 2 Sn at 2.71 and 2.72 Å", "Se4 and Se5": "2 B at 2.06 to 2.09 Å (99 to 109° apart) and 1 Sn at 2.79 to 3.05 Å", "Se6": "1 B at 2.04 Å and 2 Sn at 2.66 and 3.11 Å"}, "shortest_distances_of_other_pairs_Å": {"Sn–B": 3.35, "Sn–Sn": 3.85}, "lowest_mixture_of_other_formulas": [{"formula": "SnSe2", "space_group": "P-3m1", "share_of_atoms": 0.6, "formation_energy_eV_per_atom": -0.443, "structure_is_from": "the Materials Project"}, {"formula": "BSe", "space_group": "C2/m", "share_of_atoms": 0.4, "formation_energy_eV_per_atom": -0.238, "structure_is_from": "our own calculations"}], "energy_above_that_mixture_meV_per_atom": 121}, "notes_on_the_results": {"notes": ["Through its 4 Se, Sn1 shares edges with 1 Sn and 2 B, and corners with 1 Sn (Sn–Se–Sn 93°) and 1 B. Through its 5 Se, Sn2 shares edges with 1 Sn and 2 B, and corners with 1 Sn (Sn–Se–Sn 93°) and 2 B. Through its 4 Se, B1 shares edges with 2 Sn, and corners with 1 Sn and 2 B (B–Se–B 99 to 109°). Through its 4 Se, B2 shares edges with 2 Sn, and corners with 2 Sn and 2 B (B–Se–B 99 to 109°).", "The formation energy is relative to grey Sn, α-rhombohedral B and trigonal Se.", "No moments survive from a start with parallel spins.", "The band gap is indirect, from the zone-boundary point k = (0, 0.5, 0) to a point near k = (0.47, 0.17, −0.1). The least direct gap lies at the zone-boundary point k = (0, 0.5, 0). Here k is in the reciprocal axes of the conventional cell.", "At its size, the gap in r²SCAN+rVV10 is typically 20 to 40% too narrow, by our tests, and can be under half the real one."], "on_the_method": {"known_error": "On compounds with a large volume per atom in our tests, it missed measured formation enthalpies by 0.06 eV per atom and volumes by 1.7% on average. Its competing phases and elements may have used any of our builds. Put on one zero, their energies agreed within 0.13 meV per atom in nine of ten, but about one magnetic run in fifty ended in another state."}}, "run_times": {"relaxation_and_ground_state": ["The learned potential PET-MAD, first guess at the structure, which DFT may not use (10 atoms): 21 s on 4 vCPUs (AMD EPYC).", "r²SCAN+rVV10 single point (10 atoms, 48 k-points, spin-polarised): 11 s on 16 vCPUs (AMD EPYC).", "r²SCAN+rVV10 single point (10 atoms, 48 k-points): 16 s on 4 vCPUs (AMD EPYC).", "r²SCAN+rVV10 relaxation, 2 runs (10 atoms): 16 s (180 k-points, 2 steps) and 30 s (48 k-points, 14 steps) on 16 vCPUs (AMD EPYC).", "r²SCAN+rVV10 single point with band energies, 3 runs (10 atoms, 100 k-points): from 12 s (bands at 53 k-points) to 32 s (bands at 302 k-points) on 16 vCPUs (AMD EPYC), summing to 56 s.", "r²SCAN+rVV10+SOC single point with band energies (10 atoms, 48 k-points, bands at 14 k-points): 22 s on 16 vCPUs (AMD EPYC).", "Together these used 38 vCPU-minutes."]}}